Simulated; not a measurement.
{"formula": "KPtCl6", "space_group": "C2/c", "property": "Bader charges", "method": {"name": "r²SCAN+rVV10, with Bader's analysis of the density", "program": "our DFT code", "known_error": "In our tests on over 100 crystals, our DFT code's and VASP's mean charges of an element differed by 0.01 e in the median, and by about 0.3 e at most, in perchlorates, where our DFT code's match a calculation with all the electrons."}, "notes": ["Sites are numbered by element in the order of the structure's list, and are given only where an element's atoms differ by 0.05 e or more.", "A Bader charge is not an oxidation state: in a salt it's usually smaller, and in an alloy it also counts how the atoms share the space.", "Our own script averages the atoms' charges, and gives any maximum of the density on a bond between two like atoms of a non-metal or metalloid to those atoms.", "Electrons between the atoms, as in an electride, count as an atom's unless the density has a maximum there.", "The values leave out spin–orbit coupling.", "The remaining notes are on the crystal's structure and ground state.", "Without a U, r²SCAN+rVV10 can turn an insulating oxide or halide with moments into a metal.", "r²SCAN+rVV10 can give a metal moments that are too large, or that the real one lacks, and can choose the wrong order."], "caution": "The crystal's structure or ground state is in some doubt; see the notes after the results.", "values": {"mean_charges_e": {"K": 0.88, "Pt": 1.11, "Cl": -0.33}, "charges_of_unlike_sites_e": {"Cl1": -0.33, "Cl2": -0.3, "Cl3": -0.37}, "mean_basin_volumes_Å3": {"K": 20.6, "Pt": 14.0, "Cl": 25.9}}, "structure": {"cell": {"a": 11.043, "b": 5.985, "c": 11.705, "beta": 101}, "sites": [["K", "4e", 0, 0.0762, 0.25], ["Pt", "4c", 0.25, 0.25, 0], ["Cl", "8f", 0.0704, 0.4011, 0.8926], ["Cl", "8f", 0.1441, 0.0732, 0.5268], ["Cl", "8f", 0.2069, 0.4003, 0.1711]], "relaxed_in": "r²SCAN+rVV10", "starting_structure": "a calculated one from the Alexandria database"}, "ground_state": {"method": "r²SCAN+rVV10", "program": "our DFT code", "energy_above_hull_meV_per_atom": 64, "magnetic_order": "ferromagnetic", "kind_of_order_is_decided_in_this_method": false}, "notes_on_the_results": {"notes": ["The remaining notes are on the crystal's structure and ground state.", "The magnetic order is undecided, since a rougher run with opposed spins, which are slight within the atomic spheres, ended near or below parallel spins and wasn't followed up."]}, "run_times": {"this_property": ["Our DFT code, r²SCAN+rVV10 single point with Bader charges (16 atoms, 288 k-points, spin-polarised): 79 s on 16 vCPUs (Intel Xeon)."]}}